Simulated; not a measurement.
{"formula": "LaNiP", "space_group": "P-6m2", "property": "band gap", "method": {"name": "HSE06, without phonons or spin–orbit coupling", "program": "dft", "known_error": "In our tests HSE06 closed several narrow gaps, of up to 0.3 eV, and an optical one of 0.75 eV. A zero can also be false where the real crystal has a lower symmetry."}, "structure": {"cell": {"a": 4.026, "c": 4.095}, "sites": [["La", "1a", 0, 0, 0], ["Ni", "1d", "1/3", "2/3", 0.5], ["P", "1f", "2/3", "1/3", 0.5]], "relaxed_in": "r²SCAN", "starting_structure": "a calculated one from the Alexandria database"}, "values": {"band_gap_eV": 0.0}, "ground_state": {"method": "r²SCAN", "program": "dft", "energy_above_hull_meV_per_atom": 19, "band_gap_eV": 0.0, "magnetic_order": "none"}, "notes_on_the_results": {"notes": ["The remaining notes are on the crystal's structure and ground state.", "The crystal lies 19 meV per atom above another structure of this formula, in space group P6_3/mmc."]}, "run_times": {"this_property": ["HSE06 single point with band energies (3 atoms, 7×7×7 k-mesh, bands at 6 k-points): 7 s on 16 vCPUs (AMD EPYC)."]}}